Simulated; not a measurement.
{"formula": "Ba5Nb2O10", "space_group": "Cmc2_1", "property": "elastic stiffness", "method": {"name": "r²SCAN, from the stresses under small strains with the atoms relaxed, at 0 K", "program": "dft", "known_error": "In our tests of r²SCAN on semiconductors and insulators without moments, the bulk modulus was typically 6% from the measured one (167 crystals), and the shear modulus 4%, mostly too high (57)."}, "notes": ["The remaining notes are on the crystal's structure and ground state.", "In a wide-gap oxide of Ti, V, Nb, Ta, Mo or W, the gap in r²SCAN is typically 0 to 15% below the measured edge of absorption, by our tests."], "caution": "Some of these results are doubtful; see the notes after them.", "structure": {"cell": {"a": 6.045, "b": 10.603, "c": 18.197}, "sites": [["Ba", "4a", 0, 0.0038, 0], ["Ba", "4a", 0, 0.0047, 0.2302], ["Ba", "4a", 0, 0.3111, 0.3874], ["Ba", "4a", 0, 0.3245, 0.6139], ["Ba", "4a", 0, 0.3477, 0.8425], ["Nb", "4a", 0, 0.3356, 0.0355], ["Nb", "4a", 0, 0.3407, 0.1967], ["O", "4a", 0, 0.071, 0.366], ["O", "4a", 0, 0.193, 0.1272], ["O", "4a", 0, 0.4769, 0.9734], ["O", "4a", 0, 0.4874, 0.7332], ["O", "8b", 0.2218, 0.407, 0.1109], ["O", "8b", 0.2289, 0.2373, 0.9904], ["O", "8b", 0.2398, 0.2847, 0.2549]], "relaxed_in": "r²SCAN", "starting_structure": "a calculated one from the Alexandria database"}, "values": {"bulk_modulus_GPa": null, "shear_modulus_GPa": null, "young_modulus_GPa": null, "poisson_ratio": null, "elastically_stable": null, "elastic_constants_GPa": null, "density_g_per_cm3": 5.88}, "ground_state": {"method": "r²SCAN", "program": "dft", "energy_above_hull_meV_per_atom": 17, "magnetic_order": "none"}, "notes_on_the_results": {"notes": ["A strain of about 1% moves atoms by up to 0.37 Å, too far for the stresses to be taken as linear in it, so there are no reliable elastic constants. The crystal is very soft along that motion, or unstable. Atoms of the site O6, counting that element's sites in the structure's order, move furthest, one of them roughly along [22−1], under the strain ε₂ = +1%, ε₅ = −1.5% (x along a and y in the plane of a and b).", "A linear fit to the stresses all the same gives, in GPa, C₁₁ = 111, C₁₂ = 43.4, C₁₃ = 51.6, C₂₂ = 102, C₂₃ = 48.0, C₃₃ = 196, C₄₄ = 33.5, C₅₅ = 34.5, C₆₆ = 34.0 (atoms relaxed under strains of about 1%, x along a and y in the plane of a and b). Hill's mean of those gives a bulk modulus of 74.1 GPa and a shear modulus of 37.0 GPa. These numbers may be far off, and don't count as results."]}, "run_times": {"this_property": ["r²SCAN relaxation in a fixed cell for the elastic constants, 6 runs (34 atoms, 30 k-points): from 63 s (7 steps) to 96 s (8 steps) on 16 vCPUs (AMD EPYC), summing to 7.8 min."]}}